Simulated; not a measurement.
{"material": "amorphous Y₀.₇Lu₀.₃O₁.₅ on GaN", "family": "amorphous insulators on GaN and silicon carbide", "design": {"channel": "GaN", "host": "Y", "guest": "Lu", "share": 0.3, "nitrogen": 0}, "what": "one cell of amorphous Y₀.₇Lu₀.₃O₁.₅", "formula": "Lu12Y28O60", "method": "Quenched from the melt with the learned potential PET-MAD, which also gave the vibrations, and relaxed with its cell in r²SCAN (our DFT code). The gap with vibrations is from one snapshot, so its difference from the gap at rest is noisy. A gap is at Γ. It passes over one filled level for every 20 anions, and up to as many empty ones that are spread over fewer than ten atoms. The optical permittivity is from r²SCAN in VASP.", "check_against_measurements": {"summary": "Barriers for holes were compared with 18 photoemission values from three groups, mostly of simple oxides on GaN. A change of insulator within one group's values was 0.63 eV off, against 1.03 eV for predicting no change, but among the metal oxides alone it was hardly better than predicting no change. Barriers for electrons failed the same check (1.6 eV off, no better than no change), and oxynitrides, the interface's own dipole and the other properties are unchecked.", "properties": {"barrier for holes": {"bar": "missed, with an error in a change of 0.63 eV, where 0.5 was allowed and predicting no change gives 1.03", "least_change_taken_as_resolved": "0.65 eV"}}, "failed": {"barrier for electrons": "an error in a change of 1.63 eV, against a bar of 0.50 and 1.60 for predicting no change"}}, "known_limit": "Against 12 measured cases on GaN and SiC, ten of this method's conduction edges were within about 0.8 eV, as often high as low. MgO's was about 3 eV too low, and that of an oxide of Al and Ti 1.5 eV too high. So a change in the barrier for electrons between insulators was no better than predicting none.", "caveats": ["By our own rule, a cell is partly crystallised if its cations' strongest Bragg peak is over half a perfect crystal's. Glassy ones have 0.15 to 0.4 of it, and some lie between.", "The hybrid's gaps of these glasses can miss those of real films by about 2 eV either way. Silica's is 9.9 eV against a measured 8.9 (Afanas'ev and Stesmans, 2000), and MgO's barriers on GaN are 2.3 eV for holes and 0.1 for electrons, against a measured 1.2 and 2.8 (Supardan and colleagues, 2019)."], "quench_ps": 13.8, "partly_crystallised": false, "density_g_cm3": 6.245, "optical_permittivity_zz": 3.783, "gap_ev": {"r2scan": 3.967, "hse06": 5.004, "dielectric_dependent_pbe0": 5.866, "dielectric_dependent_pbe0_with_vibrations": 5.569}, "cations": {"Lu": {"anions_around": 5.75, "median_bond_angstrom": 2.228}, "Y": {"anions_around": 6.286, "median_bond_angstrom": 2.293}}, "largest_force_left_ev_angstrom": 0.017, "structure_from_learned_potential": {"lattice_angstrom": [[11.412, 0.0, 0.0], [0.0, 11.412, 0.0], [0.0, 0.0, 11.412]], "sites_fractional": [["O", 0.4897, 0.8334, 0.5577], ["Lu", 0.0551, 0.2675, 0.4369], ["Y", 0.9339, 0.4438, 0.2095], ["Lu", 0.1569, 0.5352, 0.6929], ["O", 0.9971, 0.1821, 0.8797], ["O", 0.1812, 0.9368, 0.4018], ["O", 0.5202, 0.1233, 0.7957], ["Lu", 0.7911, 0.4474, 0.4624], ["Lu", 0.6399, 0.7179, 0.5527], ["Y", 0.3444, 0.0466, 0.8816], ["O", 0.1773, 0.1656, 0.0853], ["O", 0.0003, 0.6639, 0.7456], ["Y", 0.5926, 0.931, 0.3765], ["Y", 0.4568, 0.3224, 0.9684], ["O", 0.8835, 0.5767, 0.363], ["O", 0.6129, 0.1899, 0.3109], ["O", 0.0063, 0.9328, 0.702], ["O", 0.2752, 0.4202, 0.0283], ["Y", 0.9552, 0.6599, 0.5362], ["O", 0.2344, 0.1831, 0.3448], ["Y", 0.1378, 0.2995, 0.9432], ["Lu", 0.7804, 0.6879, 0.2527], ["O", 0.9575, 0.8336, 0.4818], ["O", 0.636, 0.6832, 0.1345], ["O", 0.1216, 0.2071, 0.6083], ["Y", 0.0691, 0.7424, 0.1483], ["O", 0.1401, 0.6255, 0.5298], ["Y", 0.4153, 0.7221, 0.7338], ["O", 0.1654, 0.6772, 0.3018], ["Y", 0.8245, 0.7813, 0.8217], ["O", 0.8562, 0.3147, 0.3411], ["O", 0.7568, 0.4215, 0.1094], ["Y", 0.7971, 0.9186, 0.0765], ["O", 0.4521, 0.2733, 0.5696], ["O", 0.3175, 0.0682, 0.657], ["O", 0.3072, 0.246, 0.853], ["O", 0.3809, 0.6301, 0.4236], ["Y", 0.8574, 0.9636, 0.5884], ["O", 0.9242, 0.6129, 0.1178], ["O", 0.6241, 0.233, 0.0392], ["O", 0.4237, 0.2392, 0.1677], ["Y", 0.7678, 0.1615, 0.4239], ["Y", 0.5131, 0.8254, 0.018], ["O", 0.866, 0.0921, 0.07], ["Y", 0.4893, 0.6234, 0.2563], ["O", 0.6301, 0.9281, 0.1757], ["Lu", 0.2948, 0.2582, 0.6662], ["O", 0.4324, 0.0182, 0.3126], ["O", 0.1303, 0.6659, 0.9853], ["Lu", 0.4852, 0.9889, 0.6605], ["O", 0.9489, 0.8607, 0.9496], ["O", 0.381, 0.7161, 0.127], ["Y", 0.15, 0.0054, 0.5866], ["O", 0.6623, 0.376, 0.5777], ["O", 0.9836, 0.3826, 0.0341], ["O", 0.1806, 0.9586, 0.8932], ["O", 0.9732, 0.1016, 0.4441], ["O", 0.781, 0.5949, 0.5903], ["O", 0.8107, 0.1526, 0.6199], ["Y", 0.4303, 0.1929, 0.3951], ["O", 0.4042, 0.9959, 0.0563], ["O", 0.0967, 0.9391, 0.1641], ["O", 0.636, 0.7415, 0.3688], ["O", 0.0668, 0.4172, 0.8036], ["O", 0.4828, 0.6625, 0.9123], ["Y", 0.9752, 0.5536, 0.9325], ["Y", 0.6095, 0.358, 0.2131], ["Y", 0.2579, 0.3201, 0.2013], ["Y", 0.9858, 0.9463, 0.334], ["O", 0.7356, 0.8391, 0.66], ["Lu", 0.2224, 0.5195, 0.3994], ["Y", 0.9511, 0.2685, 0.7093], ["O", 0.2753, 0.4361, 0.5851], ["Lu", 0.0427, 0.0329, 0.9961], ["O", 0.789, 0.5951, 0.8716], ["Lu", 0.2491, 0.7707, 0.458], ["O", 0.1068, 0.4007, 0.3033], ["O", 0.564, 0.426, 0.8589], ["Lu", 0.3135, 0.6032, 0.9915], ["Y", 0.6957, 0.4883, 0.7337], ["O", 0.5394, 0.5928, 0.647], ["Y", 0.635, 0.2174, 0.6828], ["O", 0.7842, 0.3195, 0.8015], ["O", 0.6921, 0.8438, 0.9379], ["O", 0.8916, 0.8258, 0.2155], ["O", 0.233, 0.827, 0.6419], ["O", 0.2623, 0.6365, 0.8017], ["O", 0.5, 0.4761, 0.1086], ["Y", 0.2578, 0.0288, 0.2202], ["O", 0.4418, 0.8882, 0.8213], ["O", 0.7797, 0.9778, 0.3957], ["O", 0.3737, 0.3993, 0.3467], ["Y", 0.4758, 0.459, 0.5127], ["Y", 0.6375, 0.5565, 0.9964], ["Lu", 0.1203, 0.8073, 0.8039], ["O", 0.9585, 0.3936, 0.5527], ["Y", 0.8169, 0.2625, 0.989], ["O", 0.5929, 0.0771, 0.5309], ["O", 0.6177, 0.4878, 0.3606], ["Y", 0.5444, 0.0933, 0.1441]]}, "structure_after_r2scan": {"lattice_angstrom": [[10.819, 0.138, -0.272], [0.138, 11.884, -0.072], [-0.272, -0.072, 11.484]], "sites_fractional": [["O", 0.4367, 0.8032, 0.5839], ["Lu", 0.1149, 0.2782, 0.4392], ["Y", 0.9345, 0.4376, 0.2035], ["Lu", 0.1543, 0.5198, 0.6882], ["O", 0.9893, 0.184, 0.8705], ["O", 0.1275, 0.9313, 0.4708], ["O", 0.5418, 0.1041, 0.7905], ["Lu", 0.7908, 0.4732, 0.4751], ["Lu", 0.6131, 0.7099, 0.5326], ["Y", 0.3403, 0.0508, 0.8795], ["O", 0.1951, 0.1376, 0.0208], ["O", 0.0018, 0.6501, 0.7579], ["Y", 0.6195, 0.9322, 0.3471], ["Y", 0.456, 0.3306, 0.9722], ["O", 0.9286, 0.5844, 0.3947], ["O", 0.6486, 0.1736, 0.2987], ["O", 0.9457, 0.8693, 0.6739], ["O", 0.2697, 0.42, 0.0354], ["Y", 0.9439, 0.7049, 0.5665], ["O", 0.2733, 0.2087, 0.3418], ["Y", 0.1432, 0.2985, 0.9422], ["Lu", 0.8248, 0.6992, 0.2777], ["O", 0.7831, 0.7898, 0.4505], ["O", 0.6599, 0.6768, 0.1722], ["O", 0.1146, 0.1826, 0.6122], ["Y", 0.1108, 0.768, 0.1472], ["O", 0.1408, 0.6384, 0.5444], ["Y", 0.4121, 0.7118, 0.7512], ["O", 0.1715, 0.7331, 0.3237], ["Y", 0.8074, 0.7672, 0.8084], ["O", 0.7978, 0.3665, 0.3219], ["O", 0.7609, 0.4262, 0.0925], ["Y", 0.8124, 0.9049, 0.0659], ["O", 0.4634, 0.2626, 0.5785], ["O", 0.3205, 0.0518, 0.6715], ["O", 0.3181, 0.25, 0.8459], ["O", 0.3392, 0.5346, 0.3579], ["Y", 0.7932, 0.9586, 0.5761], ["O", 0.9623, 0.6108, 0.1486], ["O", 0.6305, 0.2451, 0.04], ["O", 0.4156, 0.2323, 0.1421], ["Y", 0.8207, 0.1966, 0.4147], ["Y", 0.5057, 0.8305, 0.0239], ["O", 0.8535, 0.081, 0.0445], ["Y", 0.4822, 0.6387, 0.265], ["O", 0.6436, 0.9267, 0.1595], ["Lu", 0.3009, 0.2353, 0.6646], ["O", 0.4525, 0.0278, 0.2902], ["O", 0.1376, 0.6711, 0.9839], ["Lu", 0.501, 0.958, 0.6764], ["O", 0.9572, 0.8516, 0.9381], ["O", 0.3556, 0.7239, 0.1241], ["Y", 0.1296, 0.993, 0.6523], ["O", 0.6681, 0.3798, 0.5796], ["O", 0.9866, 0.3773, 0.0312], ["O", 0.1563, 0.9675, 0.8468], ["O", 0.9984, 0.1647, 0.344], ["O", 0.7854, 0.6083, 0.6177], ["O", 0.821, 0.1419, 0.6105], ["Y", 0.4722, 0.1741, 0.4053], ["O", 0.4154, 0.0025, 0.05], ["O", 0.1205, 0.9609, 0.1584], ["O", 0.5241, 0.7816, 0.374], ["O", 0.0581, 0.4128, 0.7992], ["O", 0.4869, 0.6659, 0.9305], ["Y", 0.9841, 0.5485, 0.9386], ["Y", 0.6279, 0.3516, 0.2151], ["Y", 0.3173, 0.3742, 0.2338], ["Y", 0.0069, 0.9815, 0.3233], ["O", 0.6748, 0.8434, 0.6752], ["Lu", 0.1436, 0.5693, 0.377], ["Y", 0.9493, 0.2688, 0.6985], ["O", 0.2423, 0.3966, 0.5728], ["Lu", 0.0389, 0.0369, 0.9761], ["O", 0.7912, 0.5897, 0.8812], ["Lu", 0.2538, 0.7926, 0.4969], ["O", 0.1189, 0.4044, 0.2977], ["O", 0.5595, 0.4446, 0.8779], ["Lu", 0.3244, 0.5916, 0.9964], ["Y", 0.6819, 0.4874, 0.7416], ["O", 0.5218, 0.5842, 0.6466], ["Y", 0.6392, 0.2092, 0.6766], ["O", 0.7722, 0.313, 0.7933], ["O", 0.6923, 0.8167, 0.9453], ["O", 0.9213, 0.8366, 0.2183], ["O", 0.2143, 0.8135, 0.6766], ["O", 0.2695, 0.6026, 0.8066], ["O", 0.4909, 0.4823, 0.1259], ["Y", 0.2842, 0.0784, 0.1842], ["O", 0.4328, 0.8812, 0.8392], ["O", 0.8228, 0.0078, 0.3966], ["O", 0.4863, 0.3487, 0.3494], ["Y", 0.4676, 0.448, 0.5075], ["Y", 0.6477, 0.5663, 0.0156], ["Lu", 0.1136, 0.7837, 0.8292], ["O", 0.9427, 0.3478, 0.5228], ["Y", 0.8188, 0.2627, 0.975], ["O", 0.594, 0.0411, 0.5298], ["O", 0.6154, 0.5585, 0.4107], ["Y", 0.571, 0.0995, 0.1311]]}, "run_times": ["r²SCAN and HSE06 on the channel's crystal in our DFT code (4 atoms): 11 s on 16 vCPUs (Intel Xeon).", "melt, quench and vibrations of the glass with PET-MAD, 6 runs (100 atoms): 2,260 to 3,544 s each on 4 vCPUs (AMD EPYC).", "r²SCAN relaxation of the glass in our DFT code, 6 runs (100 atoms): 144 to 1,182 s each on 16 vCPUs (AMD EPYC, Intel Xeon).", "levels of the glass in our DFT code, once with HSE06 and twice with dielectric-dependent PBE0, 6 runs (100 atoms): 409 to 919 s each on 16 vCPUs (AMD EPYC, Intel Xeon).", "melt and quench of the insulator on the channel with PET-MAD, 10 runs (277 atoms): 638 to 1,367 s each on 16 vCPUs (AMD EPYC, Intel Xeon).", "r²SCAN relaxation of the stack in our DFT code, 10 runs (367 atoms): 310 to 1,149 s each on 16 vCPUs (AMD EPYC, Intel Xeon)."]}